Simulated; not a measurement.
{"formula": "K4Si23", "space_group": "Pm-3n", "property": "relaxed structure and ground state", "method": {"name": "PBEsol", "program": "dft", "in_general": "The crystal is relaxed with density functional theory in a plane-wave PAW code, using PBEsol, a GGA functional, with spin. DFT starts from a learned potential's guess (PET-MAD or PET-OMat) where that lies near the starting structure, and from the starting structure too where the guess goes far. A few collinear magnetic orders are tried wherever a moment survives, and the relaxation keeps the starting symmetry unless such an order lowers it. All this is at 0 K, for perfectly ordered crystals, without zero-point energy, spin–orbit coupling, a Hubbard U or long-range dispersion forces."}, "structure": {"cell": {"a": 10.261}, "sites": [["K", "2a", 0, 0, 0], ["K", "6c", 0.25, 0, 0.5], ["Si", "6d", 0.25, 0.5, 0], ["Si", "16i", 0.1847, 0.1847, 0.1847], ["Si", "24k", 0, 0.1182, 0.307]], "relaxed_in": "PBEsol", "starting_structure": "a calculated one from the Materials Project", "before_relaxation": {"space_group": "Pm-3n", "cell": {"a": 10.285}, "sites": [["K", "2a", 0, 0, 0], ["K", "6c", 0.25, 0, 0.5], ["Si", "6d", 0.25, 0.5, 0], ["Si", "16i", 0.185, 0.185, 0.185], ["Si", "24k", 0, 0.1184, 0.3066]]}}, "values": {"volume_Å3_per_atom": 20.01, "density_g_per_cm3": 2.47, "formation_energy_eV_per_atom": -0.055, "band_gap_eV": 0.0, "magnetic_order": "none"}, "notes_on_the_results": {"notes": ["Relaxed K₄Si₂₃: space group Pm-3n, 54 atoms in the primitive cell, 20.01 Å³ per atom, 2.47 g/cm³", "Neighbours: K1 has 20 Si (8 at 3.28 and 12 at 3.38 Å). K2 has 24 Si at 3.46 to 3.96 Å. Si1 has 4 Si at 2.40 Å and 4 K at 3.63 Å. Si2 has 4 Si (1 at 2.32 and 3 at 2.37 Å) and 4 K (1 at 3.28 and 3 at 3.81 Å) [12 more Si at 3.79 to 3.85 Å]. Si3 has 4 Si (2 at 2.37, 1 at 2.40 and 1 at 2.43 Å) and 4 K (1 at 3.38, 2 at 3.46 and 1 at 3.96 Å) [10 more Si at 3.82 to 3.89 Å].", "Formation energy: −0.055 eV per atom, from bcc K (space group Im-3m) and Si (space group Fd-3m).", "Magnetism: no moments survive from a start with parallel spins.", "Band gap (PBEsol): none, so it is a metal. Its Fermi level lies about 0.7 eV above a gap of about 1.1 eV, with 8 electrons between them for every 54 atoms. The density of states at the Fermi level, averaged over about 0.1 eV, is 0.39 per eV per atom."]}, "run_times": {"this_calculation": ["The learned potential PET-MAD, first guess at the structure, which DFT may not use (54 atoms): 16 s on 4 vCPUs (Intel Xeon).", "PBEsol single point, 3 runs (54 atoms): from 9 s (5×5×5 k-mesh) to 23 s (32 k-points, spin-polarised, light settings) on 16 vCPUs, summing to 44 s.", "PBEsol single point (54 atoms, 32 k-points, light settings): 29 s on 4 vCPUs (Intel Xeon).", "PBEsol relaxation (54 atoms, 54 k-points, 5 steps): 16 s on 16 vCPUs (AMD EPYC).", "PBEsol single point with band energies (54 atoms, 54 k-points, bands at 19 k-points): 15 s on 16 vCPUs (Intel Xeon).", "Together these used 23 vCPU-minutes."]}}